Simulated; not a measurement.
{"formula": "CaPdF5", "space_group": "Immm", "property": "phonon spectrum", "method": {"name": "harmonic phonons by finite displacements in r²SCAN", "program": "Our DFT code for the forces and phonopy 4.13 for the dynamical matrices, with our own scripts for the force constants, their interpolation and the sums", "known_error": "In our tests of r²SCAN, 11 of 136 crystals with a measured structure had an imaginary mode, and in 7 crystals whose lowest mode was at 20i to 73i cm⁻¹, VASP's lay within 9 cm⁻¹ of it. Those tests had phonopy's usual interpolation, and not this one, which hasn't been tested against measurement. It's least sure for the softest sound waves, which it can make too stiff or too soft, above all in layers, chains or molecules."}, "notes": ["The force constants are from frozen waves at 6 distinct wavevectors, on a superlattice that is at least 8 Å across.", "Its magnetic state has less symmetry than its space group, as has any distortion that comes with it, which can split modes, and where it makes two kinds of one named point, the softer is listed.", "The LO–TO splitting is from Born charges and ε∞ found by perturbation theory in our DFT code with PBEsol+U, on the crystal as relaxed in PBEsol+U, with a U of 3.5 eV on Pd, so the longitudinal modes and the highest frequency are less sure than the rest.", "The optical frequencies at Γ are without the shift of the longitudinal modes.", "The zone's boundary is listed only where a wave doubles the cell.", "A negative frequency is an imaginary one.", "Wavevectors q are in the reciprocal axes of the conventional cell.", "The remaining notes are on the crystal's structure and ground state.", "r²SCAN can choose the wrong magnetic order, or give one to a crystal that really has none."], "caution": "Some of these results are doubtful; see the notes after them.", "values": {"has_imaginary_modes": true, "most_imaginary_frequency_cm-1": -132, "most_imaginary_at": "q = (1/2, 0, 1/2)", "highest_frequency_cm-1": 669, "optical_frequencies_at_gamma_cm-1": [-20, 26, 116, 128, 182, 196, 202, 213, 216, 237, 242, 282, 302, 432, 500, 547, 559, 586], "highest_longitudinal_frequency_at_gamma_cm-1": 669, "frequencies_at_zone_boundary_cm-1": {"q = (1/2, 0, 1/2)": [-132, 34, 40, 89, 134, 137, 166, 180, 193, 215, 216, 228, 238, 251, 260, 333, 363, 456, 500, 559, 591], "q = (1/2, 1/2, 0)": [-81, -17, 67, 74, 77, 111, 162, 177, 198, 213, 214, 230, 247, 256, 308, 323, 331, 389, 557, 559, 576], "q = (0, 0, 1)": [35, 40, 45, 70, 85, 109, 129, 177, 183, 193, 201, 206, 210, 256, 287, 343, 490, 502, 547, 568, 594], "q = (0, 1/2, 1/2)": [62, 66, 82, 85, 112, 121, 156, 159, 194, 195, 208, 231, 249, 262, 276, 283, 347, 547, 565, 571, 629]}, "dispersion_cm-1": {"(ζ, 0, 0)": {"ζ = 0": [-20, 0, 0, 0, 26, 116, 143, 182, 196, 202, 213, 216, 237, 242, 296, 302, 432, 500, 559, 570, 586], "ζ = 1/4*": [-90, 18, 25, 55, 90, 99, 154, 179, 193, 207, 214, 223, 227, 233, 305, 307, 430, 500, 507, 564, 572], "ζ = 1/2*": [-131, 30, 48, 71, 87, 134, 160, 184, 197, 207, 214, 226, 232, 243, 312, 330, 369, 455, 500, 566, 572], "ζ = 3/4*": [-90, 58, 65, 70, 105, 117, 151, 166, 182, 188, 201, 212, 224, 242, 293, 310, 457, 499, 501, 565, 570], "ζ = 1": [35, 40, 45, 70, 85, 109, 129, 177, 183, 193, 201, 206, 210, 256, 287, 343, 490, 502, 547, 568, 594]}, "(0, ζ, 0)": {"ζ = 0": [-20, 0, 0, 0, 116, 120, 128, 196, 202, 203, 213, 216, 242, 245, 282, 302, 432, 547, 559, 568, 586], "ζ = 1/4*": [12, 36, 36, 62, 113, 116, 130, 195, 200, 203, 209, 226, 237, 243, 279, 310, 403, 546, 559, 567, 601], "ζ = 1/2*": [33, 65, 67, 82, 89, 113, 157, 169, 193, 203, 205, 223, 233, 256, 275, 326, 369, 546, 561, 573, 607], "ζ = 3/4*": [55, 59, 62, 80, 100, 110, 110, 173, 189, 198, 207, 207, 218, 261, 282, 338, 408, 546, 565, 568, 590], "ζ = 1": [35, 40, 45, 70, 85, 109, 129, 177, 183, 193, 201, 206, 210, 256, 287, 343, 490, 502, 547, 568, 594]}, "(0, 0, ζ)": {"ζ = 0": [-20, 0, 0, 0, 26, 116, 128, 182, 197, 202, 213, 216, 237, 250, 282, 325, 432, 500, 547, 586, 669], "ζ = 1/4*": [-9, 6, 18, 33, 77, 115, 128, 182, 197, 202, 207, 215, 242, 257, 283, 302, 439, 500, 546, 584, 663], "ζ = 1/2*": [16, 20, 33, 51, 112, 126, 129, 180, 196, 198, 202, 213, 242, 249, 284, 289, 454, 500, 546, 578, 645], "ζ = 3/4*": [33, 36, 37, 65, 110, 116, 129, 178, 187, 196, 201, 208, 211, 254, 286, 325, 476, 501, 546, 570, 615], "ζ = 1": [35, 40, 45, 70, 85, 109, 129, 177, 183, 193, 201, 206, 210, 256, 287, 343, 490, 502, 547, 568, 594]}}, "density_of_states": {"bin_width_cm-1": 40, "percent_of_modes": [3, 10, 9, 8, 11, 17, 8, 7, 2, 2, 2, 1, 2, 6, 8, 1, 0], "percent_imaginary": 3.3}, "mean_frequency_cm-1": null, "zero_point_energy_meV_per_atom": null, "vibrational_entropy_J_per_K_mol_atoms": null, "isochoric_heat_capacity_J_per_K_mol_atoms": null}, "structure": {"cell": {"a": 4.161, "b": 6.363, "c": 8.238}, "sites": [["Ca", "2a", 0, 0, 0], ["Pd", "2c", 0.5, 0.5, 0], ["F", "2d", 0.5, 0, 0.5], ["F", "4h", 0, 0.3094, 0.5], ["F", "4i", 0, 0, 0.2644]], "relaxed_in": "r²SCAN", "starting_structure": "a calculated one from the Alexandria database"}, "ground_state": {"method": "r²SCAN", "program": "our DFT code", "energy_above_hull_meV_per_atom": 56, "magnetic_order": "antiferromagnetic"}, "notes_on_the_results": {"notes": ["For the interpolation, each force constant, apart from the dipoles' part, which is summed by Ewald's method, is shared among its pair's periodic images, with weights that fall as the seventh power of their distance, and the shares are then adjusted to meet Born and Huang's conditions of rotational invariance and zero stress. That leaves the modes at the superlattice's own wavevectors as they were calculated.", "There are imaginary modes at 4 of the 6 wavevectors that were calculated. The lowest calculated mode is 132i cm⁻¹ at q = (1/2, 0, 1/2). It has 74% of its kinetic energy on F and 26% on Ca, and moves the atoms mostly along b. F moves furthest. So the crystal would distort at 0 K, unless zero-point motion prevents it. Heat can make such a structure stable, which harmonic phonons can't show.", "The sums over the modes don't count as values, since they need every mode to be real. With every imaginary mode, which is 3.3% of all, taken as a real one of the same size, the sums over the zone give a mean frequency of 251 cm⁻¹, a zero-point energy of 46.6 meV per atom, and at 298 K an entropy of 28.6 and a heat capacity of 21.4 J/(K·mol of atoms).", "The forces are those of its calculated antiferromagnetic order at 0 K.", "The dispersion's lines are in the reciprocal axes of the conventional cell, and run from Γ up to the wave that doubles the primitive cell. A point with * is interpolated, which is least sure for the lowest branches, and can make a real mode imaginary, or an imaginary one real. At ζ = 0 the longitudinal modes have their shift for that direction. On a superlattice under 10 Å across, a low mode with * can be off by half or more, as one was in our test of HfVGe. The moments make some equivalent directions unlike. Each line is only one of those, and its indices don't say which.", "The remaining notes are on the crystal's structure and ground state.", "Another structure of this formula, one built by analogy with a form of CaNiF₅, in space group C2/c, lies 31 meV per atom below the crystal.", "Without a U, the gap in r²SCAN of a compound with moments on an open d shell can be several times too narrow."]}, "run_times": {"this_property": ["Our DFT code, r²SCAN single point, 69 runs (spin-polarised): from 21 s (14 atoms, 256 k-points) to 1.9 min (28 atoms, 128 k-points) on 16 vCPUs, summing to 57 min.", "Our DFT code, PBEsol+U single point, 4 runs (14 atoms, spin-polarised): from 6 s (30 k-points, light settings) to 11 s (48 k-points) on 4 vCPUs (AMD EPYC), summing to 32 s.", "Our DFT code, PBEsol+U single point (14 atoms, 192 k-points, spin-polarised): 11 s on 16 vCPUs (AMD EPYC).", "Our DFT code, PBEsol+U search for the lowest filling of the orbitals, 2 runs (14 atoms, 15 k-points, spin-polarised, light settings): 4 to 6 s each on 4 vCPUs.", "Our DFT code, PBEsol+U relaxation (14 atoms, 48 k-points, spin-polarised, 6 steps): 10 s on 16 vCPUs (AMD EPYC).", "Our DFT code, PBEsol+U single point with band energies, 3 runs (14 atoms, 192 k-points, spin-polarised): from 15 s (bands at 47 k-points) to 16 s (bands at 17 k-points) on 16 vCPUs (AMD EPYC), summing to 47 s.", "Our DFT code, PBEsol+U DFPT permittivity and Born charges with their ground state (14 atoms, 120 k-points, 280-point k-mesh for the density and further k-points of its own for the field's response, spin-polarised): 2.9 min on 16 vCPUs (AMD EPYC).", "phonopy, phonon spectrum and thermal properties from given force constants (7 atoms): 2 s on 4 vCPUs (AMD EPYC).", "phonopy, phonon spectrum and thermal properties from given force constants (7 atoms): 22 s on 1 vCPU (Intel Xeon).", "phonopy, phonon density of states from given force constants (7 atoms): 8 s on 1 vCPU (Intel Xeon).", "phonopy, phonon dispersion from given force constants (7 atoms): 1 s on 1 vCPU (Intel Xeon).", "Together these used 16 vCPU-hours."]}}